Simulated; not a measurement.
{"formula": "Nb5VW2", "space_group": "I4/mmm", "property": "magnetic moments under pressure", "method": {"name": "r²SCAN, from cells of slightly less and more volume with the shape and atoms relaxed, at 0 K", "program": "dft", "known_error": "In our tests of r²SCAN on three strongly magnetic metals, the net moment's fall with pressure was within 12% of the measured one in two of them, but three times too small in YFe₂, and in 29 crystals whose d ln m/d ln V was 1 or more, another meta-GGA found no magnetic order in half, and typically differed by a factor of two in the rest."}, "notes": ["The values leave out spin–orbit coupling.", "The remaining notes are on the crystal's structure and ground state.", "A non-collinear magnetic order, of which none was calculated, may be lower.", "r²SCAN can give a metal moments that are too large, or that the real one lacks, and can choose the wrong order."], "caution": "Some of these results are doubtful; see the notes after them.", "structure": {"cell": {"a": 4.578, "c": 12.957}, "sites": [["Nb", "2a", 0, 0, 0], ["Nb", "8g", 0, 0.5, 0.1269], ["V", "2b", 0, 0, 0.5], ["W", "4e", 0, 0, 0.251]], "relaxed_in": "r²SCAN", "starting_structure": "a calculated one from the Alexandria database"}, "values": {"log_moment_slope_with_log_volume": 4.97, "hydrostatic_bulk_modulus_GPa": 188}, "ground_state": {"method": "r²SCAN", "program": "dft", "energy_above_hull_meV_per_atom": 54, "magnetic_order": "antiferromagnetic"}, "notes_on_the_results": {"notes": ["With 2% less and more volume (steps of 0.02 in ln V), and the shape and atoms relaxed, in the same magnetic order, the pressure changes by +3.90 and −3.63 GPa, which is a bulk modulus of 188 GPa. Each 1% of volume changes a by 0.32% and c by 0.36%.", "The integral of the spin density's size, which is 0.27 μB per atom, changes by −10.73% when squeezed and by +9.14% when stretched, so d ln m/d ln V is 4.97.", "Its elastic constants didn't settle whether the structure is mechanically stable, and these results are for it with its symmetry kept.", "The remaining notes are on the crystal's structure and ground state.", "In its magnetic order, a distortion strains the crystal by up to 0.4%, which is averaged out in the structure that is given."]}, "run_times": {"this_property": ["r²SCAN relaxation in a fixed cell, 9 runs (16 atoms, 392 k-points, spin-polarised): from 67 s to 2.9 min (both of those: 3 steps) on 16 vCPUs, summing to 17 min."]}}